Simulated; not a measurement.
{"formula": "C28H32N6", "space_group": "P-1", "property": "band gap", "method": {"name": "HSE06, without phonons or spin–orbit coupling, but for the values that name the coupling", "program": "dft", "known_error": "In our tests on crystals of molecules or rare-gas atoms, HSE06's gap was 2 to 4.6 eV narrower than our G₀W₀'s and 3.8 narrower than one measured band gap, though 0.3 above one edge of absorption."}, "notes": ["HSE06's band edges were sought on its k-mesh, at points where the ground state's bands lie at or near their edges, and where its own levels pointed to a narrower gap. So a place that symmetry doesn't fix is usually taken from those bands, and is only rough.", "Coordinates of k are in the reciprocal axes of the conventional cell."], "values": {"band_gap_eV": 4.49, "gap_type": "indirect, but nearly direct", "valence_top_at": "Γ", "conduction_bottom_at": "near k = (0.03, 0.24, −0.46)", "least_direct_gap_eV": 4.51, "least_direct_gap_at": "near k = (0.01, 0.16, −0.41)", "band_gap_with_spin_orbit_eV": 4.49}, "structure": {"cell": {"a": 6.132, "b": 9.138, "c": 11.513, "alpha": 101.73, "beta": 94.87, "gamma": 108.15}, "sites": [["C", "2i", 0.0029, 0.447, 0.1356], ["C", "2i", 0.0267, 0.9008, 0.7384], ["C", "2i", 0.0455, 0.1043, 0.6472], ["C", "2i", 0.0592, 0.333, 0.057], ["C", "2i", 0.1245, 0.5059, 0.4928], ["C", "2i", 0.1184, 0.7869, 0.0248], ["C", "2i", 0.1919, 0.2409, 0.6029], ["C", "2i", 0.1942, 0.9287, 0.3608], ["C", "2i", 0.2119, 0.1396, 0.2649], ["C", "2i", 0.2288, 0.5607, 0.8714], ["C", "2i", 0.2722, 0.5198, 0.61], ["C", "2i", 0.2949, 0.4338, 0.7921], ["C", "2i", 0.3251, 0.0525, 0.3167], ["C", "2i", 0.3441, 0.7859, 0.0252], ["H", "2i", 0.0822, 0.8791, 0.0873], ["H", "2i", 0.1209, 0.8357, 0.7786], ["H", "2i", 0.1239, 0.4042, 0.4231], ["H", "2i", 0.134, 0.5434, 0.2011], ["H", "2i", 0.1279, 0.2238, 0.5078], ["H", "2i", 0.2064, 0.6105, 0.4594], ["H", "2i", 0.2383, 0.3366, 0.0577], ["H", "2i", 0.2464, 0.3278, 0.8279], ["H", "2i", 0.2752, 0.8567, 0.4006], ["H", "2i", 0.283, 0.63, 0.673], ["H", "2i", 0.3052, 0.2348, 0.2263], ["H", "2i", 0.3722, 0.2402, 0.61], ["H", "2i", 0.4522, 0.5306, 0.5957], ["H", "2i", 0.4857, 0.4733, 0.798], ["H", "2i", 0.4875, 0.8767, 0.0885], ["H", "2i", 0.5108, 0.0767, 0.321], ["N", "2i", 0.1545, 0.0195, 0.6955], ["N", "2i", 0.1775, 0.3911, 0.6685], ["N", "2i", 0.3998, 0.6755, 0.95]], "relaxed_in": "r²SCAN+rVV10", "starting_structure": "a measured one from the Crystallography Open Database"}, "ground_state": {"method": "r²SCAN+rVV10", "program": "dft", "energy_above_hull_meV_per_atom": 179, "band_gap_eV": 3.43, "magnetic_order": "none"}, "notes_on_the_results": {"notes": ["At their nearest, the two edges' k-points lie 0.28 Å⁻¹ apart.", "Spin–orbit coupling doesn't change the gap in r²SCAN on this structure, and so is taken not to change HSE06's."]}, "run_times": {"this_property": ["HSE06 single point with band energies (66 atoms, 12 k-points, bands at 9 k-points): 39 s on 16 vCPUs (Intel Xeon).", "r²SCAN single point, 2 runs (66 atoms): 21 s (24 k-points) and 52 s (72 k-points) on 16 vCPUs (Intel Xeon).", "r²SCAN single point with band energies, 3 runs (66 atoms, 24 k-points): from 11 s (bands at 15 k-points) to 14 s (bands at 52 k-points) on 16 vCPUs (AMD EPYC), summing to 39 s.", "r²SCAN+SOC single point with band energies (66 atoms, 24 k-points, with a search for the band edges over many further k-points): 18 s on 16 vCPUs (AMD EPYC).", "Together these used 45 vCPU-minutes.", "Of these, the runs added for a study of the band edges with spin–orbit coupling (methods run: r²SCAN, r²SCAN+SOC) used 35 vCPU-minutes.", "A calculation may also rest on runs that weren't added for it."]}}